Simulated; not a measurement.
{"formula": "CaLaCuTe2Se", "space_group": "Cmcm", "property": "orbital make-up of the electronic states", "method": {"name": "r²SCAN+rVV10, with Löwdin's projections of the states", "program": "our DFT code", "known_error": "In our tests on 61 crystals, our DFT code and VASP agreed within 0.05 eV on a centre and 1 point on a share nine times in ten, but another choice of orbitals often changes a share by 10 to 60% of itself, and typically moves a centre by 0.1 eV, or by 0.3 for an early metal's d and 0.7 for a metal's p."}, "notes": ["Our DFT code projects the states on free atoms' orbitals, made orthogonal by Löwdin's method, and our own script averages over energy, so counts and shares are approximate.", "A shell's centre is the mean energy of the middle 80% of its filled states, over all its element's atoms, and its marks are the means around their 10% and 90% points. Its count includes its share of the bonds, so a formally empty shell has one too.", "Energies are from the valence-band top, and states are counted down to −12 eV, or −17 for La 5d, Te 5s, Te 5p and Se 4p. A shell may have gaps between its marks, so its centre is a mean and needn't be a level. Weight in a distant band can pull a mark far out, and the centre too.", "The shares of the highest filled and the lowest empty state are means over any states that are degenerate with them. Those within 0.3 eV can differ, since a flatter band nearby can outweigh that state.", "The rest of the states lies in shells that aren't named, such as most elements' outer s, or in no orbital, as between the atoms. Most metals' empty p shells aren't projected on, so their neighbours' counts and shares take in part of that weight.", "The empty d shell of Ca is projected on for the shares, and not for the counts.", "The d shells of Ca and La are wide enough to take in part of the neighbours' states, so their weight in the filled states can be too high.", "The f shell of La is empty in the free atom, so its count is mixed in from other states, and its weight in the filled states depends much on the projection.", "These states are calculated without spin–orbit coupling, which would split Se 4p and Te 5p.", "The remaining notes are on the crystal's structure and ground state.", "r²SCAN+rVV10 puts Cu's and Ag's filled d levels too high, so such a compound's gap is typically 0.6 to 1.1 eV too narrow, and can close."], "values": {"filled_shells": {"La 5d": {"electrons_per_atom": 2.0, "centre_eV": null, "lower_mark_eV": null, "upper_mark_eV": -0.8}, "La 4f": {"electrons_per_atom": 0.2, "centre_eV": -1.45, "lower_mark_eV": -3.8, "upper_mark_eV": -0.4}, "Cu 3d": {"electrons_per_atom": 9.8, "centre_eV": -2.06, "lower_mark_eV": -3.2, "upper_mark_eV": -0.9}, "Te 5s": {"electrons_per_atom": 1.8, "centre_eV": -10.7, "lower_mark_eV": -11.2, "upper_mark_eV": -8.8}, "Te 5p": {"electrons_per_atom": 4.8, "centre_eV": -2.28, "lower_mark_eV": -3.9, "upper_mark_eV": -0.7}, "Se 4p": {"electrons_per_atom": 4.9, "centre_eV": -3.13, "lower_mark_eV": -4.6, "upper_mark_eV": -1.1}}, "shares_within_0.3_eV_of_the_valence_band_top_percent": {"Te 5p": 48, "Cu 3d": 22, "Se 4p": 13, "La 4f": 6, "La 5d": 5, "Ca 3d": 1, "the rest": 4}, "shares_within_0.3_eV_of_the_conduction_band_bottom_percent": {"La 5d": 63, "Ca 3d": 14, "Te 5p": 7, "Cu 3d": 4, "Se 4p": 3, "La 4f": 2, "the rest": 7}, "shares_of_the_highest_filled_state_percent": {"Te 5p": 57, "Cu 3d": 18, "Se 4p": 10, "La 4f": 9, "the rest": 5}, "shares_of_the_lowest_empty_state_percent": {"La 5d": 64, "Ca 3d": 16, "Cu 3d": 6, "Te 5p": 5, "Se 4p": 4, "the rest": 6}}, "structure": {"cell": {"a": 4.265, "b": 13.949, "c": 11.228}, "sites": [["Ca", "4c", 0, 0.2677, 0.25], ["La", "4a", 0, 0, 0], ["Cu", "4c", 0, 0.5245, 0.25], ["Te", "8f", 0, 0.3461, 0.5806], ["Se", "4c", 0, 0.9223, 0.25]], "relaxed_in": "r²SCAN+rVV10", "starting_structure": "a calculated one from the Open Quantum Materials Database"}, "ground_state": {"method": "r²SCAN+rVV10", "program": "our DFT code", "energy_above_hull_meV_per_atom": 106, "magnetic_order": "none"}, "notes_on_the_results": {"notes": ["Part of La 5d lies far down, among the s bands, which pull its lower mark down to −9.8 eV, and can pull its centre too, which comes out at −3.13 eV, so neither is given as a value."]}, "run_times": {"this_property": ["Our DFT code, r²SCAN+rVV10 single point with density of states, 2 runs (12 atoms, 147 k-points, 980-point k-mesh for the density of states): 45 to 51 s each on 16 vCPUs (AMD EPYC).", "Of these, the runs added for the analysis of the shells (methods run: r²SCAN+rVV10) used 14 vCPU-minutes.", "Of these, the runs added for the analysis of the band edges (methods run: r²SCAN+rVV10) used 12 vCPU-minutes.", "A calculation may also rest on runs that weren't added for it."]}}